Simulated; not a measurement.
{"formula": "Mn2Co", "space_group": "I4/mmm", "property": "altermagnetism and spin splitting", "method": {"name": "r²SCAN", "program": "dft", "known_error": "Its classing of a given order agreed with a second analysis for all 137 antiferromagnets in our tests, so it is as sure as the calculated order and structure."}, "notes": ["These values belong to the calculated collinear order, which may well not be the real one, and another order would have others.", "The remaining notes are on the crystal's structure and ground state.", "r²SCAN can give a metal moments that are too large, or that the real one lacks, and can choose the wrong order.", "r²SCAN's large moments on Mn made several metals' volumes over 5% too large in our tests."], "caution": "The crystal's structure or ground state is in some doubt; see the notes after the results.", "values": {"is_altermagnet": false, "largest_spin_moment_within_a_sphere_μB": 3.4}, "structure": {"cell": {"a": 2.974, "c": 8.509}, "sites": [["Mn", "4e", 0, 0, 0.3385], ["Co", "2a", 0, 0, 0]], "relaxed_in": "r²SCAN", "starting_structure": "a calculated one from the Alexandria database"}, "ground_state": {"method": "r²SCAN", "program": "dft", "energy_above_hull_meV_per_atom": 0, "magnetic_order": "antiferromagnetic"}, "notes_on_the_results": {"notes": ["In the calculated order, spins are parallel out to 2.51 Å, and opposed in all of the Mn–Mn pairs at 2.59 Å and in none at 2.75 Å. The real crystal's pattern can be another.", "It isn't an altermagnet, since a translation takes one spin's atoms to the other's, which makes the two spins' bands the same at every k-point. None of the orders that were searched is one.", "The remaining notes are on the crystal's structure and ground state.", "The crystal's relaxation moved far from the starting structure.", "The crystal's relaxation began in space group C2/m with 6 atoms in the primitive cell, and ended within 0.03 Å of the higher symmetry of space group I4/mmm."]}}